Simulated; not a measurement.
{"material": "amorphous SiO₂/largely crystalline HfO₂ with an oxide layer of 50% Ge and 50% Pm", "family": "dipole layers between amorphous silica and largely crystalline hafnia", "design": {"dopant": "Pm", "codopant": "Ge", "share": 50}, "added_cations_1e14_per_cm2": {"Ge": 3.63, "Pm": 3.63}, "method": "Learned potentials made this structure. NEP89 quenched the two films, and PET-MAD relaxed them, and then, with every mass set to 25 u, melted the middle of the stack at 5000 K, held it at 3200 K for 4.5 ps, cooled it to 1400 K in 9 ps and then to 100 K, and relaxed it. r²SCAN in our DFT code at 500 eV (PAW, Γ point, dipole correction) then relaxed it for up to 12 steps, towards 0.12 eV/Å. Atoms tagged 0 stayed where the potentials put them, and those tagged 2 moved as one body. The undoped stacks' and crystalline oxides' values were calculated beforehand in our DFT code, with the same PAW files. A threshold shift is the vacuum step of a blank, which is the same stack with a layer of HfO₂, less this stack's. The learned potential is poor for open 4f shells, so it melted La in place of Pm, and only the DFT relaxation tells the two apart. There Pm is trivalent, with its 4f electrons held in the core, so their levels are left out of the gap.", "check_against_measurements": "This method missed its check: for six elements, differences between mean shifts were 0.32 V off, where 0.25 was allowed and predicting no change gives 0.44. That supports a large change's direction, and not its size. The other quantities are unchecked. No measured shift was compared for Ge. No measured shift was compared for Pm.", "limits": "There is no silicon channel, gate metal or fixed charge, and the layer was put at the interface by hand. The potentials have no explicit long-range electrostatics. PET-MAD's energies favour large dipoles more than r²SCAN's do, so it probably exaggerates differences between layers. The slab's free faces can set its gap. The melt's height is fixed by an assumed volume for each oxide, which the added thickness mostly repeats.", "note": "This is one small glass. Its step scatters from glass to glass by 0.6 to 1.2 V, depending on the layer, so only the mean of many is a prediction. A state's shares are as our DFT code divides it among the atoms, and another division would give other shares.", "caution": "Some of these results are doubtful; see the notes after them.", "zero_of_the_shifts": "The blank only adds HfO₂ to HfO₂, which should shift nothing, yet its vacuum step lies 0.26 ± 0.05 V from that of the stack with no layer, for an unknown cause. So the zero of these shifts is unsure by about that much, and those from the blank were mostly more negative than the measured ones. This layer's mean shift is negative from the blank and positive from the stack with no layer, so the calculation doesn't show which way it moves a threshold.", "threshold_shift_of_all_cells_V": {"mean": -0.233, "standard_error": 0.072, "cells": 126, "mean_from_the_stack_with_no_layer": 0.036}, "r2SCAN": {"vacuum_step_hafnia_less_silica_eV": -0.192, "slab_gap_eV": 3.628, "highest_filled_state_shares": {"Si": 0.0, "O": 0.96, "Hf": 0.04, "Pm": 0.0, "Ge": 0.0}, "lowest_empty_state_shares": {"Si": 0.04, "O": 0.61, "Hf": 0.05, "Pm": 0.05, "Ge": 0.25}, "threshold_shift_V": -0.659, "largest_force_left_eV_per_angstrom": 0.083, "dopants": {"Ge": {"effective_coordination_number": 4.0, "oxygen_bond_angstrom": 1.759, "share_of_its_oxygens_on_Si": 0.36, "share_of_its_oxygens_on_Hf": 0.36}, "Pm": {"effective_coordination_number": 5.12, "oxygen_bond_angstrom": 2.355, "share_of_its_oxygens_on_Si": 0.16, "share_of_its_oxygens_on_Hf": 0.74}}, "Si_O_Si_bridges": 43, "oxygens_on_one_Si": 10, "O_O_bonds": 0}, "structure_from_the_learned_potentials": {"cell_angstrom": [10.5, 10.5, 29.0], "elements": "Si O Si O O O O O O Si O O O O Si Si O Si O Si O O O O Si O Si Si O O Si O O Si Si Si O O O Si O Si O O O Si Si Si Si O O O O O O O O O O O Si Si O O Si O O Si O O O O O O O Hf Hf O O Hf O O O Hf O O Hf O Hf O O Hf O Hf O O Hf Hf O O Hf O O Hf O O O O Hf Hf Hf O O O O O Hf O Hf O O O O O O O O Hf Hf O O O Hf Hf Hf O O O O O O Hf Hf O O O O O O O Pm O O O O O Pm O O Ge Ge Ge Pm O Pm Ge", "tags": "0001010000110101000111100111100111110110010100100001100100011101111000111121211111212121212121111122121121212222111221222221121112212212122212221111111111111111111111", "positions_angstrom": [[9.522, 5.212, 6.296], [1.116, 10.161, 7.506], [8.882, 2.516, 6.289], [0.691, 9.899, 14.572], [2.77, 6.05, 5.463], [8.171, 2.977, 12.531], [8.828, 3.955, 5.512], [6.67, 3.954, 8.862], [2.35, 8.626, 5.581], [1.227, 9.735, 5.917], [1.504, 8.825, 20.205], [3.168, 6.412, 14.411], [7.623, 1.512, 6.022], [5.025, 8.024, 10.113], [9.323, 7.994, 6.236], [3.393, 4.449, 9.021], [2.025, 3.406, 5.201], [4.542, 7.228, 8.746], [2.175, 1.933, 7.252], [1.289, 1.053, 10.759], [8.585, 1.232, 10.549], [0.442, 1.452, 9.388], [1.658, 2.368, 11.605], [5.944, 7.46, 7.928], [6.15, 8.318, 6.548], [1.781, 1.46, 16.284], [6.578, 8.338, 10.502], [9.363, 7.78, 9.308], [2.531, 0.491, 9.767], [8.635, 5.38, 7.663], [1.447, 2.0, 5.794], [6.92, 9.869, 10.146], [6.208, 2.275, 10.8], [7.398, 9.582, 13.026], [9.618, 5.509, 11.129], [1.704, 3.974, 11.428], [1.71, 0.561, 5.074], [4.236, 3.116, 9.347], [2.841, 4.518, 12.402], [3.375, 7.465, 6.032], [9.518, 6.581, 5.453], [7.497, 1.799, 11.645], [7.717, 8.217, 6.128], [4.274, 5.759, 9.358], [3.365, 7.484, 7.657], [2.111, 4.739, 6.177], [10.343, 10.388, 13.268], [8.258, 4.146, 8.639], [6.875, 0.624, 7.188], [3.033, 4.495, 7.473], [9.944, 7.774, 7.742], [9.027, 9.416, 13.022], [0.296, 4.645, 11.822], [5.924, 9.937, 6.64], [8.842, 2.826, 7.887], [9.545, 9.322, 9.828], [4.935, 7.755, 5.576], [0.576, 4.932, 6.676], [10.242, 9.147, 5.547], [10.208, 6.718, 10.189], [8.369, 10.417, 9.624], [5.776, 2.681, 9.298], [5.98, 1.523, 8.18], [7.784, 7.46, 9.79], [2.808, 2.691, 16.418], [8.84, 4.49, 10.119], [8.825, 6.164, 12.413], [1.67, 0.915, 8.404], [10.326, 1.927, 5.917], [8.086, 10.448, 8.033], [2.048, 4.393, 9.906], [0.671, 0.035, 11.87], [8.159, 7.221, 15.269], [5.091, 5.292, 16.389], [1.456, 4.632, 23.922], [3.263, 2.301, 19.825], [8.461, 6.077, 22.392], [2.642, 8.804, 17.923], [8.37, 3.469, 19.617], [8.501, 10.293, 18.506], [9.584, 2.897, 15.74], [1.343, 1.083, 20.281], [6.704, 2.241, 21.916], [1.404, 10.2, 18.781], [1.449, 2.188, 23.859], [4.892, 3.577, 19.734], [3.204, 3.484, 23.498], [1.446, 6.316, 20.27], [6.706, 3.491, 23.502], [1.555, 3.58, 20.138], [4.959, 9.882, 23.918], [3.218, 7.682, 19.727], [10.203, 7.484, 21.901], [10.176, 7.593, 19.766], [7.094, 2.255, 14.978], [10.216, 1.068, 18.115], [10.397, 1.119, 15.901], [5.728, 3.395, 15.766], [6.709, 10.211, 22.105], [8.462, 9.889, 23.916], [6.632, 2.319, 19.653], [3.209, 4.955, 22.106], [3.098, 0.86, 18.448], [5.02, 5.133, 18.432], [10.205, 10.21, 22.095], [4.171, 8.561, 15.702], [3.204, 2.234, 21.911], [5.0, 8.691, 19.386], [4.959, 0.825, 22.396], [10.209, 8.738, 23.484], [1.456, 0.822, 22.384], [10.198, 2.238, 21.905], [10.261, 9.044, 18.274], [6.671, 6.254, 18.313], [4.933, 6.308, 20.259], [8.457, 2.196, 23.868], [4.959, 6.073, 22.395], [9.782, 1.318, 13.865], [3.21, 8.736, 23.489], [6.719, 7.489, 21.91], [3.212, 7.482, 21.906], [3.211, 10.207, 22.098], [4.953, 4.634, 23.926], [8.231, 4.74, 14.687], [7.112, 8.836, 17.386], [1.458, 7.441, 23.854], [4.974, 1.141, 20.314], [10.186, 2.487, 19.76], [1.49, 4.981, 18.71], [8.468, 7.445, 23.867], [6.708, 4.962, 22.113], [2.902, 3.519, 17.843], [8.457, 0.829, 22.39], [1.458, 6.068, 22.388], [6.71, 7.568, 19.803], [4.952, 2.191, 23.872], [8.537, 6.353, 20.221], [4.964, 7.442, 23.865], [8.458, 4.639, 23.923], [10.208, 4.955, 22.102], [0.021, 6.348, 18.144], [6.714, 8.739, 23.494], [10.204, 3.485, 23.494], [1.46, 9.882, 23.909], [6.808, 0.897, 18.227], [0.259, 6.506, 14.691], [6.812, 9.351, 14.545], [2.392, 3.767, 15.247], [4.987, 4.3, 14.061], [3.191, 6.162, 18.298], [4.797, 10.086, 17.464], [6.684, 8.365, 12.166], [8.95, 10.208, 16.247], [8.544, 1.022, 20.2], [4.3, 2.084, 16.13], [0.019, 3.722, 18.153], [8.598, 4.885, 17.738], [6.426, 3.57, 17.719], [7.009, 0.574, 12.598], [8.532, 2.943, 14.281], [7.919, 8.872, 15.852], [3.283, 4.708, 14.058], [5.394, 6.967, 14.834], [8.299, 8.836, 19.853], [1.891, 7.895, 15.738], [9.19, 6.148, 14.156]]}, "structure_after_r2SCAN": {"cell_angstrom": [10.5, 10.5, 29.0], "elements": "Si O Si O O O O O O Si O O O O Si Si O Si O Si O O O O Si O Si Si O O Si O O Si Si Si O O O Si O Si O O O Si Si Si Si O O O O O O O O O O O Si Si O O Si O O Si O O O O O O O Hf Hf O O Hf O O O Hf O O Hf O Hf O O Hf O Hf O O Hf Hf O O Hf O O Hf O O O O Hf Hf Hf O O O O O Hf O Hf O O O O O O O O Hf Hf O O O Hf Hf Hf O O O O O O Hf Hf O O O O O O O Pm O O O O O Pm O O Ge Ge Ge Pm O Pm Ge", "tags": "0001010000110101000111100111100111110110010100100001100100011101111000111121211111212121212121111122121121212222111221222221121112212212122212221111111111111111111111", "positions_angstrom": [[9.522, 5.212, 6.296], [1.116, 10.161, 7.506], [8.882, 2.516, 6.289], [0.856, 9.65, 14.372], [2.77, 6.05, 5.463], [8.306, 2.928, 12.441], [8.828, 3.955, 5.512], [6.67, 3.954, 8.862], [2.35, 8.626, 5.581], [1.227, 9.735, 5.917], [1.705, 8.77, 19.846], [3.445, 6.295, 14.146], [7.623, 1.512, 6.022], [5.017, 8.012, 10.11], [9.323, 7.994, 6.236], [3.39, 4.423, 9.019], [2.025, 3.406, 5.201], [4.542, 7.228, 8.746], [2.175, 1.933, 7.252], [1.36, 0.974, 10.739], [8.62, 1.186, 10.49], [0.463, 1.411, 9.406], [1.654, 2.28, 11.624], [5.944, 7.46, 7.928], [6.15, 8.318, 6.548], [2.082, 1.267, 15.898], [6.589, 8.286, 10.465], [9.372, 7.73, 9.307], [2.601, 0.503, 9.709], [8.635, 5.38, 7.663], [1.447, 2.0, 5.794], [6.927, 9.814, 10.112], [6.263, 2.239, 10.798], [7.501, 9.487, 12.933], [9.68, 5.446, 11.113], [1.753, 3.88, 11.377], [1.71, 0.561, 5.074], [4.261, 3.113, 9.357], [3.018, 4.426, 12.173], [3.375, 7.465, 6.032], [9.518, 6.581, 5.453], [7.573, 1.751, 11.613], [7.717, 8.217, 6.128], [4.24, 5.759, 9.352], [3.365, 7.484, 7.657], [2.111, 4.739, 6.177], [10.461, 10.128, 13.093], [8.258, 4.146, 8.639], [6.875, 0.624, 7.188], [3.033, 4.495, 7.473], [9.944, 7.774, 7.742], [9.111, 9.199, 12.842], [0.376, 4.598, 11.803], [5.924, 9.937, 6.64], [8.842, 2.826, 7.887], [9.544, 9.269, 9.82], [4.935, 7.755, 5.576], [0.576, 4.932, 6.676], [10.242, 9.147, 5.547], [10.236, 6.667, 10.163], [8.379, 10.364, 9.609], [5.798, 2.671, 9.315], [5.98, 1.523, 8.18], [7.789, 7.401, 9.755], [3.085, 2.526, 16.08], [8.882, 4.449, 10.102], [8.884, 6.078, 12.391], [1.67, 0.915, 8.404], [10.326, 1.927, 5.917], [8.086, 10.448, 8.033], [2.005, 4.267, 9.823], [0.831, -0.195, 11.721], [8.229, 7.109, 15.12], [5.326, 5.221, 16.046], [1.646, 4.56, 23.545], [3.445, 2.226, 19.456], [8.651, 6.006, 22.015], [2.801, 8.713, 17.54], [8.547, 3.406, 19.406], [8.683, 10.257, 18.204], [10.191, 2.836, 15.233], [1.538, 1.02, 19.899], [6.894, 2.17, 21.539], [1.607, 10.135, 18.414], [1.639, 2.117, 23.482], [5.044, 3.528, 19.363], [3.394, 3.413, 23.121], [1.653, 6.245, 19.884], [6.896, 3.42, 23.126], [1.74, 3.525, 19.774], [5.149, 9.811, 23.542], [3.376, 7.593, 19.353], [10.393, 7.412, 21.524], [10.38, 7.554, 19.406], [7.488, 2.126, 14.938], [10.431, 1.019, 17.739], [10.666, 0.98, 15.599], [6.056, 3.331, 15.506], [6.899, 10.14, 21.728], [8.652, 9.818, 23.539], [6.792, 2.27, 19.306], [3.399, 4.884, 21.73], [3.327, 0.751, 18.102], [5.197, 5.1, 18.082], [10.395, 10.139, 21.718], [4.411, 8.482, 15.448], [3.394, 2.163, 21.534], [5.135, 8.665, 19.036], [5.149, 0.754, 22.019], [10.399, 8.666, 23.108], [1.646, 0.751, 22.007], [10.388, 2.166, 21.528], [10.439, 9.004, 17.947], [6.81, 6.268, 17.963], [5.095, 6.27, 19.874], [8.647, 2.124, 23.491], [5.149, 6.002, 22.018], [9.899, 1.053, 13.609], [3.4, 8.665, 23.112], [6.909, 7.418, 21.533], [3.402, 7.411, 21.529], [3.401, 10.136, 21.721], [5.143, 4.563, 23.55], [8.436, 4.612, 14.672], [7.257, 8.784, 17.224], [1.648, 7.37, 23.477], [5.164, 1.09, 19.945], [10.38, 2.427, 19.408], [1.649, 4.891, 18.323], [8.658, 7.374, 23.49], [6.898, 4.89, 21.736], [3.04, 3.375, 17.488], [8.647, 0.758, 22.013], [1.648, 5.997, 22.011], [6.862, 7.601, 19.425], [5.142, 2.12, 23.495], [8.729, 6.275, 19.798], [5.154, 7.37, 23.488], [8.648, 4.568, 23.546], [10.398, 4.884, 21.725], [0.2, 6.307, 17.805], [6.904, 8.668, 23.118], [10.394, 3.414, 23.117], [1.65, 9.811, 23.532], [6.966, 0.838, 17.895], [0.414, 6.482, 14.562], [6.927, 9.24, 14.44], [2.703, 3.593, 14.899], [5.303, 4.157, 13.747], [3.352, 6.078, 17.881], [4.986, 10.003, 17.165], [6.709, 8.28, 12.116], [9.106, 10.126, 15.975], [8.758, 0.963, 19.838], [4.626, 1.998, 15.884], [0.127, 3.679, 17.834], [8.724, 4.943, 17.768], [6.679, 3.576, 17.461], [7.125, 0.492, 12.541], [8.832, 2.869, 14.133], [8.085, 8.768, 15.699], [3.61, 4.591, 13.791], [5.604, 6.925, 14.577], [8.509, 8.786, 19.558], [2.182, 7.778, 15.452], [9.342, 6.05, 14.12]]}, "notes_on_the_results": {"known_limit": "Where our DFT code holds a lanthanide's 4f shell in the core, it uses pslibrary's PAW files with an added f projector. That projector was set by agreement with VASP, so a repeat in VASP isn't wholly independent. "}, "run_times": ["melt and quench of 2 cells with the learned potential PET-MAD, 64 runs (166 atoms): 2,229 to 7,440 s each on 4 vCPUs (AMD EPYC, Intel Xeon).", "r²SCAN relaxation in our DFT code, 127 runs (166 atoms): 146 to 2,264 s each on 16 vCPUs (AMD EPYC, Intel Xeon).", "HSE06 single point in our DFT code, 4 runs (166 atoms): 524 to 1,050 s each on 16 vCPUs (AMD EPYC, Intel Xeon)."]}